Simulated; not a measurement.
{"formula": "RuPd2Pt9", "space_group": "P4/mmm", "property": "Mössbauer parameters", "of": {"nucleus": "99Ru"}, "method": {"name": "r²SCAN", "program": "dft", "known_error": "In our tests its isomer shifts missed 11 measured ones by 0.06 mm/s on average, of a range of 1.9."}, "notes": ["The parameters are for atoms at rest. Velocities are for the γ ray of 89.4 keV. The coupling is eQVzz, for the excited level's tabulated quadrupole moment Q of +231 mb (Stone, IAEA, INDC(NDS)-0833, 2021).", "The hyperfine field rests on the calculated magnetic order, leaves out its orbital and dipolar parts, which can be as large, and isn't given as a value. In our tests on two oxides, with parallel spins, it was 0.9 and 2.9 times the measured one.", "The isomer shift is against Ru metal, from the density at the nucleus by a straight line that is fitted to the measured shifts of 11 sites. Four of those are complex ions, which we calculated in salts of our own choice. We haven't compared this nucleus's calculated couplings with measured ones.", "Spin–orbit coupling is left out, which can move the gradients at and beside Pt. In our tests it moved some heavy elements' by next to nothing, and Bi's in Bi₂Se₃ by over half.", "The gradients are those of the magnetic state, whose order, uneven filling of the orbitals or slight distortion can give a site a gradient or an asymmetry that the structure's symmetry forbids.", "The remaining notes are on the crystal's structure and ground state.", "The magnetic orders were compared without spin–orbit coupling, which is strong on Ru, and can change which is lowest.", "r²SCAN can give a metal moments that are too large, or that the real one lacks, and can choose the wrong order."], "caution": "Some of these results are doubtful; see the notes after them.", "structure": {"cell": {"a": 3.923, "c": 11.784}, "sites": [["Ru", "1a", 0, 0, 0], ["Pd", "2g", 0, 0, 0.3313], ["Pt", "1c", 0.5, 0.5, 0], ["Pt", "2e", 0, 0.5, 0.5], ["Pt", "2h", 0.5, 0.5, 0.333], ["Pt", "4i", 0, 0.5, 0.1636]], "relaxed_in": "r²SCAN", "starting_structure": "a calculated one from the Alexandria database"}, "values": {"sites": {"Ru": {"isomer_shift_mm_per_s": -0.39, "quadrupole_coupling_mm_per_s": 0.09, "Vzz_1e21_V_per_m2": 1.19, "asymmetry": 0.15, "Vzz_axis": "along c", "contact_hyperfine_field_T": null}}}, "ground_state": {"method": "r²SCAN", "program": "dft", "energy_above_hull_meV_per_atom": 9, "magnetic_order": "antiferromagnetic"}, "notes_on_the_results": {"notes": ["At Ru, a coarser mesh of k-points changes the quadrupole coupling by 0.01 mm/s.", "At Ru the calculation gives a contact hyperfine field of size 33.7 T.", "By Löwdin's projections, Ru's d orbitals hold 7.07 electrons, and dxy + dx²−y² − (dxz + dyz)/2 − dz² is +0.06, with z along the axis of Vzz. These counts move charge from anions to cations, so they compare only between sites with like neighbours, and to about 0.03 electron. A positive imbalance makes Vzz more positive, but uneven p orbitals, which aren't counted, often outweigh it."]}, "run_times": {"this_property": ["r²SCAN single point with electric field gradients, 2 runs (24 atoms, spin-polarised): 69 s (270 k-points) and 95 s (528 k-points) on 16 vCPUs (AMD EPYC).", "r²SCAN single point (24 atoms, 270 k-points, spin-polarised): 97 s on 16 vCPUs (AMD EPYC).", "Together these used 70 vCPU-minutes."]}}